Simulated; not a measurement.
{"material": "Nb₃Au₂ on diamond(001)", "family": "contacts to diamond", "design": {"semiconductor": "diamond", "face": "(001)", "contact": "Nb3Au2", "termination": null}, "name": "Nb₃Au₂ on diamond(001)", "semiconductor": "diamond", "semiconductor_face": "(001)", "contact": "Nb3Au2", "contact_structure": "relaxed from COD 1510447", "contact_space_group": "I4/mmm", "spin": "none, so any magnetic order is left out", "terminating_element": null, "segregated_element": null, "method": "Periodic cells of alternating semiconductor and contact, each with two interfaces and its own orientation of the contact, which takes the strain. The learned potential PET-MAD chose each cell's endings and arrangement. Our DFT code then relaxed all but the semiconductor's middle in r²SCAN (PAW, 480 eV). A barrier joins r²SCAN's Fermi level to the bulk's HSE06 band edges through the electrostatic potential in that middle, with spin–orbit coupling in the valence edge. It and the interface energy are means of the cell's two interfaces. The interface energy is against the bulk semiconductor and the strained contact, whose strain energy is the learned potential's, at the chemical potentials given, which are in the middle of any range that is left free, and against the pure element for any added atoms. That with no reservoir has each cell at the potentials that favour it least, of those that the two crystals allow. A relaxation has settled once its forces are under 0.12 eV/Å and the next step promises under 0.03 eV, or once they are under 0.35 eV/Å and two steps have gained under 0.03 eV.", "check_against_measurements": {"summary": "This method failed its comparison with measurements on such contacts. Against published hole barriers of 38 contacts on bare or terminated diamond, it was 0.62 eV off (root mean square), and 0.31 eV too high on average. The difference between two contacts or terminations was 0.66 eV off, which ties with the 0.67 eV of predicting none. Compounds and interface energies are unchecked. That comparison came before terminated faces were made to keep their order, and a rerun of most of those cases was no better. The calculated gap is 5.30 eV, against a measured 5.47 (as quoted by Baumann and Nemanich, Journal of Applied Physics 83, 2072, 1998). So these values are this method's, and aren't known to be a real contact's.", "properties": {}}, "notes": ["every interface is clean and at 0 K; the search lets the outer 3 to 4 Å of each crystal mix, which for a reactive metal can take up most or all of the contact, as that may be only 11 Å thick", "the search is short and can miss the lowest arrangement, and the barriers have no image lowering or band bending", "the k-mesh is shifted to leave out the zone's centre, so states at a band's very edge aren't sampled; a negative barrier means that the Fermi level lies in the band, and its size is rough", "VASP supplied the band edges' small steps from the k-mesh to the true extrema, and the spin–orbit shift"], "electron_barrier_eV": 4.02, "hole_barrier_eV": 1.27, "hse06_band_gap_eV": 5.3, "interface_energy_J_per_m2": 3.74, "interface_energy_with_no_reservoir_J_per_m2": 3.84, "values_are": "means over the cells", "cells_without_a_result": 0, "barrier_standard_error_eV": 0.13, "barrier_standard_error_is": "from the difference between a cell's two interfaces", "chemical_potentials_against_the_elements_eV": {"C": 0.0, "Nb": -0.16, "Au": -0.24}, "cells": [{"contact_face": "(001)", "contact_strains_percent": [4.7, 4.7], "area_angstrom2": 25.4, "formula": "C78Au8Nb14", "electron_barrier_eV": 4.01, "hole_barrier_eV": 1.28, "interface_energy_J_per_m2": 3.51, "rough_electron_barriers_at_the_semiconductors_upper_and_lower_faces_from_the_field_in_its_middle_eV": [4.28, 3.75], "k_mesh": [6, 6, 1], "largest_force_eV_per_angstrom": 0.333, "relaxation_settled": true, "thickest_mixed_layer_angstrom": 0.0, "contact_atoms": 22, "contact_atoms_over_3.6_angstrom_from_the_semiconductors": 14, "structure_from_the_learned_potential": {"lattice_angstrom": [[5.035, 0.0, 0.0], [0.0, 5.035, 0.0], [-2.492, 1.261, 33.885]], "species": ["Au", "Au", "Au", "Au", "Nb", "Nb", "C", "C", "C", "C", "C", "C", "C", "C", "C", "C", "C", "C", "C", "C", "C", "C", "C", "C", "C", "C", "C", "C", "C", "C", "C", "C", "C", "C", "C", "C", "C", "C", "C", "C", "C", "C", "C", "C", "C", "C", "C", "C", "C", "C", "C", "C", "C", "C", "C", "C", "C", "C", "C", "C", "C", "C", "C", "C", "C", "C", "C", "C", "C", "C", "C", "C", "C", "C", "C", "C", "C", "C", "C", "C", "C", "C", "C", "C", "Nb", "Nb", "Nb", "Nb", "Nb", "Nb", "Au", "Au", "Au", "Au", "Nb", "Nb", "Nb", "Nb", "Nb", "Nb"], "cartesian_positions_angstrom": [[2.525, 2.525, -13.145], [5.043, 5.043, -13.145], [5.044, 2.525, -11.718], [2.527, 5.042, -11.718], [2.521, 2.522, -10.216], [5.039, 5.04, -10.216], [1.26, 1.264, -8.896], [1.259, 3.779, -8.892], [3.779, 1.263, -8.89], [3.778, 3.782, -8.895], [1.245, 2.52, -8.041], [1.273, 0.006, -8.04], [3.766, 5.038, -8.04], [3.792, 2.525, -8.041], [5.037, 5.044, -7.111], [2.518, 2.525, -7.114], [0.001, 2.522, -7.11], [2.518, 5.043, -7.106], [5.038, 1.262, -6.229], [5.037, 3.786, -6.23], [2.522, 1.271, -6.228], [2.512, 3.778, -6.23], [1.256, 3.772, -5.337], [3.777, 3.782, -5.34], [1.262, 1.257, -5.338], [3.778, 1.261, -5.336], [1.259, 2.516, -4.45], [1.258, 5.032, -4.452], [3.777, 5.04, -4.446], [3.777, 2.521, -4.45], [2.518, 2.518, -3.561], [2.518, 0.0, -3.561], [0.0, 2.518, -3.561], [0.0, 0.0, -3.561], [2.518, 3.777, -2.67], [2.518, 1.259, -2.67], [0.0, 3.777, -2.67], [0.0, 1.259, -2.67], [3.777, 1.259, -1.78], [3.777, 3.777, -1.78], [1.259, 1.259, -1.78], [1.259, 3.777, -1.78], [3.777, 2.518, -0.89], [3.777, 5.036, -0.89], [1.259, 2.518, -0.89], [1.259, 5.036, -0.89], [0.0, 0.0, 0.0], [0.0, 2.518, 0.0], [2.518, 0.0, 0.0], [2.518, 2.518, 0.0], [0.0, 1.259, 0.89], [0.0, 3.777, 0.89], [2.518, 1.259, 0.89], [2.518, 3.777, 0.89], [1.259, 3.777, 1.78], [1.259, 1.259, 1.78], [3.777, 3.777, 1.78], [3.777, 1.259, 1.78], [1.259, 0.0, 2.67], [1.259, 2.518, 2.67], [3.777, 0.0, 2.67], [3.777, 2.518, 2.67], [2.518, 2.518, 3.561], [2.518, 0.0, 3.561], [5.036, 2.518, 3.561], [5.036, 0.0, 3.561], [2.52, 1.258, 4.443], [0.007, 3.777, 4.444], [2.524, 3.775, 4.452], [5.034, 1.259, 4.452], [3.795, 3.776, 5.336], [1.251, 3.783, 5.338], [1.276, 1.264, 5.341], [3.764, 1.259, 5.34], [3.785, 2.516, 6.242], [3.783, 5.035, 6.243], [1.26, 5.042, 6.246], [1.265, 2.527, 6.247], [2.526, 2.573, 7.108], [0.008, 2.462, 7.112], [5.04, 0.056, 7.115], [2.52, 4.981, 7.11], [5.035, 1.258, 8.126], [2.518, 3.775, 8.122], [2.527, 1.257, 8.869], [5.046, 3.774, 8.871], [0.015, 1.258, 10.444], [2.533, 3.775, 10.443], [2.538, 1.264, 11.918], [0.02, 3.782, 11.919], [0.024, 1.261, 13.38], [2.541, 3.779, 13.38], [2.543, 1.26, 14.853], [0.025, 3.778, 14.854], [0.024, 1.263, 16.336], [2.542, 3.781, 16.336], [2.544, 1.27, 17.8], [0.026, 3.788, 17.8], [0.029, 1.27, 19.248], [2.547, 3.788, 19.248]]}, "structure_relaxed_in_r2scan": {"lattice_angstrom": [[5.035, 0.0, 0.0], [0.0, 5.035, 0.0], [-2.499, 1.262, 33.977]], "species": ["Au", "Au", "Au", "Au", "Nb", "Nb", "C", "C", "C", "C", "C", "C", "C", "C", "C", "C", "C", "C", "C", "C", "C", "C", "C", "C", "C", "C", "C", "C", "C", "C", "C", "C", "C", "C", "C", "C", "C", "C", "C", "C", "C", "C", "C", "C", "C", "C", "C", "C", "C", "C", "C", "C", "C", "C", "C", "C", "C", "C", "C", "C", "C", "C", "C", "C", "C", "C", "C", "C", "C", "C", "C", "C", "C", "C", "C", "C", "C", "C", "C", "C", "C", "C", "C", "C", "Nb", "Nb", "Nb", "Nb", "Nb", "Nb", "Au", "Au", "Au", "Au", "Nb", "Nb", "Nb", "Nb", "Nb", "Nb"], "cartesian_positions_angstrom": [[2.517, 2.519, -13.184], [5.035, 5.037, -13.184], [5.035, 2.519, -11.737], [2.517, 5.036, -11.737], [2.518, 2.518, -10.264], [5.035, 5.037, -10.264], [1.259, 1.259, -8.901], [1.258, 3.777, -8.9], [3.776, 1.259, -8.895], [3.776, 3.778, -8.902], [1.233, 2.517, -8.041], [1.286, 0.001, -8.042], [3.75, 5.033, -8.038], [3.804, 2.522, -8.039], [5.038, 5.04, -7.123], [2.518, 2.512, -7.123], [0.002, 2.514, -7.107], [2.517, 5.04, -7.106], [5.035, 1.259, -6.226], [5.037, 3.776, -6.238], [2.521, 1.26, -6.224], [2.518, 3.775, -6.237], [1.26, 3.775, -5.344], [3.776, 3.776, -5.348], [1.259, 1.256, -5.336], [3.78, 1.259, -5.333], [1.258, 2.519, -4.452], [1.26, 5.03, -4.451], [3.775, 5.03, -4.455], [3.778, 2.522, -4.454], [2.518, 2.518, -3.561], [2.518, 0.0, -3.561], [0.0, 2.518, -3.561], [0.0, 0.0, -3.561], [2.518, 3.777, -2.67], [2.518, 1.259, -2.67], [0.0, 3.777, -2.67], [0.0, 1.259, -2.67], [3.777, 1.259, -1.78], [3.777, 3.777, -1.78], [1.259, 1.259, -1.78], [1.259, 3.777, -1.78], [3.777, 2.518, -0.89], [3.777, 5.036, -0.89], [1.259, 2.518, -0.89], [1.259, 5.036, -0.89], [0.0, 0.0, 0.0], [0.0, 2.518, 0.0], [2.518, 0.0, 0.0], [2.518, 2.518, 0.0], [0.0, 1.259, 0.89], [0.0, 3.777, 0.89], [2.518, 1.259, 0.89], [2.518, 3.777, 0.89], [1.259, 3.777, 1.78], [1.259, 1.259, 1.78], [3.777, 3.777, 1.78], [3.777, 1.259, 1.78], [1.259, 0.0, 2.67], [1.259, 2.518, 2.67], [3.777, 0.0, 2.67], [3.777, 2.518, 2.67], [2.518, 2.518, 3.561], [2.518, 0.0, 3.561], [5.036, 2.518, 3.561], [5.036, 0.0, 3.561], [2.514, 1.259, 4.451], [-0.003, 3.776, 4.447], [2.515, 3.777, 4.462], [5.033, 1.258, 4.459], [3.79, 3.777, 5.343], [1.242, 3.772, 5.342], [1.266, 1.254, 5.34], [3.762, 1.259, 5.339], [3.773, 2.517, 6.252], [3.772, 5.037, 6.252], [1.255, 5.031, 6.252], [1.255, 2.512, 6.251], [2.514, 2.568, 7.11], [-0.004, 2.464, 7.11], [5.031, 0.048, 7.109], [2.515, 4.982, 7.109], [5.03, 1.256, 8.162], [2.512, 3.775, 8.163], [2.518, 1.258, 8.876], [5.036, 3.774, 8.876], [0.007, 1.258, 10.504], [2.525, 3.776, 10.504], [2.531, 1.26, 11.969], [0.014, 3.778, 11.969], [0.016, 1.26, 13.435], [2.533, 3.778, 13.435], [2.533, 1.261, 14.887], [0.016, 3.778, 14.887], [0.016, 1.261, 16.35], [2.534, 3.779, 16.35], [2.535, 1.262, 17.843], [0.017, 3.78, 17.843], [0.018, 1.263, 19.338], [2.536, 3.781, 19.338]]}}, {"contact_face": "(001)", "contact_strains_percent": [-0.7, -0.7], "area_angstrom2": 57.1, "formula": "C180Au20Nb25", "electron_barrier_eV": 4.03, "hole_barrier_eV": 1.26, "interface_energy_J_per_m2": 3.97, "k_mesh": [4, 4, 1], "largest_force_eV_per_angstrom": 0.26, "relaxation_settled": true, "thickest_mixed_layer_angstrom": 0.0, "contact_atoms": 45, "contact_atoms_over_3.6_angstrom_from_the_semiconductors": 27, "structure_from_the_learned_potential": {"lattice_angstrom": [[7.553, 0.0, 0.0], [0.0, 7.553, 0.0], [-3.005, -2.767, 32.647]], "species": ["Au", "Au", "Au", "Au", "Au", "Au", "Au", "Au", "Au", "Au", "Nb", "Nb", "Nb", "Nb", "Nb", "C", "C", "C", "C", "C", "C", "C", "C", "C", "C", "C", "C", "C", "C", "C", "C", "C", "C", "C", "C", "C", "C", "C", "C", "C", "C", "C", "C", "C", "C", "C", "C", "C", "C", "C", "C", "C", "C", "C", "C", "C", "C", "C", "C", "C", "C", "C", "C", "C", "C", "C", "C", "C", "C", "C", "C", "C", "C", "C", "C", "C", "C", "C", "C", "C", "C", "C", "C", "C", "C", "C", "C", "C", "C", "C", "C", "C", "C", "C", "C", "C", "C", "C", "C", "C", "C", "C", "C", "C", "C", "C", "C", "C", "C", "C", "C", "C", "C", "C", "C", "C", "C", "C", "C", "C", "C", "C", "C", "C", "C", "C", "C", "C", "C", "C", "C", "C", "C", "C", "C", "C", "C", "C", "C", "C", "C", "C", "C", "C", "C", "C", "C", "C", "C", "C", "C", "C", "C", "C", "C", "C", "C", "C", "C", "C", "C", "C", "C", "C", "C", "C", "C", "C", "C", "C", "C", "C", "C", "C", "C", "C", "C", "C", "C", "C", "C", "C", "C", "C", "C", "C", "C", "C", "C", "C", "C", "C", "C", "C", "C", "Nb", "Nb", "Nb", "Nb", "Nb", "Au", "Au", "Au", "Au", "Au", "Au", "Au", "Au", "Au", "Au", "Nb", "Nb", "Nb", "Nb", "Nb", "Nb", "Nb", "Nb", "Nb", "Nb", "Nb", "Nb", "Nb", "Nb", "Nb"], "cartesian_positions_angstrom": [[0.538, 3.502, -14.673], [5.163, 2.121, -14.585], [1.962, 0.518, -14.607], [6.599, 6.69, -14.552], [3.714, 5.129, -14.515], [2.863, 2.759, -13.113], [7.352, 1.409, -12.973], [1.346, 5.525, -12.977], [4.051, 7.517, -12.836], [6.208, 4.608, -12.761], [5.066, 2.442, -11.561], [3.719, 5.03, -11.511], [6.173, 7.208, -11.079], [1.426, 7.4, -11.055], [1.226, 2.806, -10.974], [2.484, 1.294, -9.855], [0.021, 1.261, -9.856], [5.071, 1.241, -9.85], [0.01, 5.842, -9.746], [7.554, 4.219, -9.732], [4.993, 4.168, -9.712], [4.995, 5.814, -9.709], [2.552, 5.857, -9.688], [2.538, 4.234, -9.686], [3.774, 1.244, -9.035], [6.307, 1.255, -8.984], [1.26, 1.25, -8.945], [6.296, 3.872, -8.926], [6.301, 6.208, -8.904], [1.258, 6.213, -8.891], [1.251, 3.873, -8.874], [3.779, 6.192, -8.858], [3.77, 3.864, -8.849], [6.305, 2.546, -8.081], [3.77, 7.521, -8.072], [3.776, 2.536, -8.07], [6.3, 7.534, -8.046], [1.268, 7.525, -8.028], [1.256, 2.546, -8.025], [6.29, 5.03, -7.919], [1.26, 5.045, -7.899], [3.78, 5.032, -7.875], [5.04, 2.521, -7.171], [5.031, 0.002, -7.158], [2.523, 7.546, -7.137], [7.55, 2.536, -7.151], [2.521, 2.522, -7.151], [7.556, 7.541, -7.144], [2.52, 5.032, -7.039], [5.04, 5.035, -7.047], [7.549, 5.034, -7.058], [5.042, 1.264, -6.261], [2.519, 1.264, -6.252], [7.548, 1.263, -6.261], [5.04, 6.311, -6.215], [5.037, 3.759, -6.215], [7.551, 3.766, -6.206], [2.516, 6.303, -6.204], [2.523, 3.759, -6.201], [7.547, 6.304, -6.211], [3.78, 1.255, -5.359], [1.254, 1.258, -5.359], [6.299, 1.259, -5.353], [1.254, 6.307, -5.326], [6.293, 6.307, -5.326], [3.782, 3.766, -5.322], [6.291, 3.766, -5.331], [3.779, 6.309, -5.333], [1.261, 3.764, -5.326], [1.257, 0.006, -4.449], [3.778, 2.509, -4.451], [6.294, 7.556, -4.446], [3.779, 0.002, -4.449], [6.293, 2.517, -4.45], [1.258, 5.036, -4.445], [3.778, 5.043, -4.446], [1.259, 2.512, -4.45], [6.293, 5.034, -4.446], [0.0, 0.0, -3.561], [0.0, 2.518, -3.561], [0.0, 5.036, -3.561], [2.518, 0.0, -3.561], [2.518, 2.518, -3.561], [2.518, 5.036, -3.561], [5.036, 0.0, -3.561], [5.036, 2.518, -3.561], [5.036, 5.036, -3.561], [0.0, 1.259, -2.67], [0.0, 3.777, -2.67], [0.0, 6.294, -2.67], [2.518, 1.259, -2.67], [2.518, 3.777, -2.67], [2.518, 6.294, -2.67], [5.036, 1.259, -2.67], [5.036, 3.777, -2.67], [5.036, 6.294, -2.67], [1.259, 6.294, -1.78], [1.259, 1.259, -1.78], [1.259, 3.777, -1.78], [3.777, 6.294, -1.78], [3.777, 1.259, -1.78], [3.777, 3.777, -1.78], [6.294, 6.294, -1.78], [6.294, 1.259, -1.78], [6.294, 3.777, -1.78], [1.259, 7.553, -0.89], [1.259, 2.518, -0.89], [1.259, 5.036, -0.89], [3.777, 7.553, -0.89], [3.777, 2.518, -0.89], [3.777, 5.036, -0.89], [6.294, 7.553, -0.89], [6.294, 2.518, -0.89], [6.294, 5.036, -0.89], [2.518, 5.036, 0.0], [2.518, 0.0, 0.0], [2.518, 2.518, 0.0], [5.036, 5.036, 0.0], [5.036, 0.0, 0.0], [5.036, 2.518, 0.0], [7.553, 5.036, 0.0], [7.553, 0.0, 0.0], [7.553, 2.518, 0.0], [2.518, 6.294, 0.89], [2.518, 1.259, 0.89], [2.518, 3.777, 0.89], [5.036, 6.294, 0.89], [5.036, 1.259, 0.89], [5.036, 3.777, 0.89], [7.553, 6.294, 0.89], [7.553, 1.259, 0.89], [7.553, 3.777, 0.89], [3.777, 3.777, 1.78], [3.777, 6.294, 1.78], [3.777, 1.259, 1.78], [6.294, 3.777, 1.78], [6.294, 6.294, 1.78], [6.294, 1.259, 1.78], [1.259, 3.777, 1.78], [1.259, 6.294, 1.78], [1.259, 1.259, 1.78], [3.777, 5.036, 2.67], [3.777, 7.553, 2.67], [3.777, 2.518, 2.67], [6.294, 5.036, 2.67], [6.294, 7.553, 2.67], [6.294, 2.518, 2.67], [1.259, 5.036, 2.67], [1.259, 7.553, 2.67], [1.259, 2.518, 2.67], [5.036, 2.518, 3.561], [5.036, 5.036, 3.561], [5.036, 0.0, 3.561], [7.553, 2.518, 3.561], [7.553, 5.036, 3.561], [7.553, 0.0, 3.561], [2.518, 2.518, 3.561], [2.518, 5.036, 3.561], [2.518, 0.0, 3.561], [2.513, 3.78, 4.394], [5.034, 3.777, 4.402], [7.55, 3.781, 4.405], [-0.002, 6.28, 4.476], [2.52, 6.283, 4.477], [2.519, 1.26, 4.475], [0.0, 1.268, 4.471], [5.031, 6.292, 4.485], [5.036, 1.266, 4.494], [3.772, 3.772, 5.226], [1.254, 3.789, 5.251], [6.29, 3.77, 5.266], [1.255, 1.282, 5.354], [1.262, 6.274, 5.365], [6.294, 6.279, 5.376], [3.771, 6.268, 5.406], [3.773, 1.266, 5.397], [6.304, 1.286, 5.405], [3.769, 2.596, 6.191], [3.776, 4.935, 6.202], [1.249, 2.61, 6.216], [1.257, 4.957, 6.238], [6.297, 4.951, 6.248], [6.3, 2.61, 6.265], [1.258, 7.55, 6.275], [6.305, 7.55, 6.314], [3.766, 7.539, 6.37], [2.537, 2.971, 7.032], [2.552, 4.599, 7.036], [4.996, 2.905, 7.049], [4.991, 4.558, 7.058], [7.554, 2.961, 7.076], [0.006, 4.587, 7.091], [5.065, 7.529, 7.182], [0.018, 7.552, 7.192], [2.477, 0.031, 7.192], [1.219, 1.536, 8.312], [1.424, 6.127, 8.393], [6.175, 5.953, 8.413], [3.724, 3.762, 8.853], [5.071, 1.174, 8.893], [6.205, 3.342, 10.108], [4.06, 6.248, 10.176], [1.35, 4.254, 10.317], [7.356, 0.144, 10.314], [2.865, 1.492, 10.447], [3.722, 3.86, 11.863], [6.614, 5.424, 11.891], [1.967, 6.801, 11.936], [5.172, 0.861, 11.911], [0.545, 2.234, 12.019], [2.873, 1.57, 13.453], [5.878, 3.106, 13.474], [4.344, 6.134, 13.413], [1.33, 4.551, 13.433], [7.347, 0.037, 13.545], [5.113, 0.834, 14.99], [0.598, 2.341, 15.039], [6.619, 5.327, 14.992], [3.601, 3.845, 14.982], [2.087, 6.854, 14.97], [2.859, 1.612, 16.522], [5.878, 3.06, 16.561], [4.318, 6.088, 16.441], [1.334, 4.623, 16.557], [7.41, 0.052, 16.541]]}, "structure_relaxed_in_r2scan": {"lattice_angstrom": [[7.553, 0.0, 0.0], [0.0, 7.553, 0.0], [-3.018, -2.776, 32.616]], "species": ["Au", "Au", "Au", "Au", "Au", "Au", "Au", "Au", "Au", "Au", "Nb", "Nb", "Nb", "Nb", "Nb", "C", "C", "C", "C", "C", "C", "C", "C", "C", "C", "C", "C", "C", "C", "C", "C", "C", "C", "C", "C", "C", "C", "C", "C", "C", "C", "C", "C", "C", "C", "C", "C", "C", "C", "C", "C", "C", "C", "C", "C", "C", "C", "C", "C", "C", "C", "C", "C", "C", "C", "C", "C", "C", "C", "C", "C", "C", "C", "C", "C", "C", "C", "C", "C", "C", "C", "C", "C", "C", "C", "C", "C", "C", "C", "C", "C", "C", "C", "C", "C", "C", "C", "C", "C", "C", "C", "C", "C", "C", "C", "C", "C", "C", "C", "C", "C", "C", "C", "C", "C", "C", "C", "C", "C", "C", "C", "C", "C", "C", "C", "C", "C", "C", "C", "C", "C", "C", "C", "C", "C", "C", "C", "C", "C", "C", "C", "C", "C", "C", "C", "C", "C", "C", "C", "C", "C", "C", "C", "C", "C", "C", "C", "C", "C", "C", "C", "C", "C", "C", "C", "C", "C", "C", "C", "C", "C", "C", "C", "C", "C", "C", "C", "C", "C", "C", "C", "C", "C", "C", "C", "C", "C", "C", "C", "C", "C", "C", "C", "C", "C", "Nb", "Nb", "Nb", "Nb", "Nb", "Au", "Au", "Au", "Au", "Au", "Au", "Au", "Au", "Au", "Au", "Nb", "Nb", "Nb", "Nb", "Nb", "Nb", "Nb", "Nb", "Nb", "Nb", "Nb", "Nb", "Nb", "Nb", "Nb"], "cartesian_positions_angstrom": [[0.57, 3.59, -14.648], [5.206, 2.147, -14.581], [2.038, 0.592, -14.6], [6.7, 6.724, -14.542], [3.856, 5.216, -14.474], [2.931, 2.854, -13.115], [7.388, 1.441, -12.994], [1.492, 5.598, -13.016], [4.03, 7.619, -12.771], [6.348, 4.733, -12.659], [5.151, 2.482, -11.6], [3.783, 5.087, -11.508], [6.14, 7.308, -11.024], [1.399, 7.428, -11.053], [1.192, 2.832, -11.013], [2.462, 1.279, -9.858], [0.047, 1.277, -9.86], [5.053, 1.248, -9.856], [0.019, 5.873, -9.762], [7.564, 4.215, -9.752], [4.996, 4.148, -9.736], [4.994, 5.855, -9.721], [2.543, 5.876, -9.701], [2.533, 4.228, -9.711], [3.763, 1.253, -9.039], [6.308, 1.267, -8.993], [1.262, 1.25, -8.921], [6.298, 3.871, -8.936], [6.297, 6.2, -8.904], [1.261, 6.21, -8.88], [1.256, 3.875, -8.87], [3.775, 6.204, -8.87], [3.769, 3.859, -8.875], [6.302, 2.557, -8.089], [3.778, 7.534, -8.081], [3.774, 2.533, -8.082], [6.3, 7.538, -8.063], [1.256, 7.529, -8.027], [1.255, 2.542, -8.029], [6.29, 5.026, -7.926], [1.258, 5.042, -7.899], [3.776, 5.031, -7.896], [5.038, 2.526, -7.174], [5.038, -0.004, -7.164], [2.524, 7.539, -7.155], [7.546, 2.535, -7.154], [2.522, 2.52, -7.156], [7.547, 7.536, -7.142], [2.519, 5.037, -7.049], [5.036, 5.036, -7.061], [7.547, 5.038, -7.061], [5.032, 1.262, -6.27], [2.522, 1.254, -6.264], [7.553, 1.26, -6.262], [5.037, 6.306, -6.217], [5.039, 3.766, -6.222], [7.549, 3.77, -6.214], [2.517, 6.308, -6.209], [2.52, 3.762, -6.216], [7.549, 6.302, -6.207], [3.775, 1.261, -5.36], [1.262, 1.261, -5.36], [6.293, 1.261, -5.367], [1.258, 6.305, -5.326], [6.293, 6.308, -5.328], [3.778, 3.766, -5.336], [6.294, 3.762, -5.332], [3.776, 6.304, -5.332], [1.26, 3.764, -5.334], [1.258, 0.006, -4.451], [3.778, 2.516, -4.453], [6.293, 7.562, -4.452], [3.779, 0.003, -4.453], [6.293, 2.51, -4.452], [1.259, 5.032, -4.447], [3.779, 5.035, -4.448], [1.258, 2.515, -4.451], [6.292, 5.034, -4.449], [0.0, 0.0, -3.561], [0.0, 2.518, -3.561], [0.0, 5.036, -3.561], [2.518, 0.0, -3.561], [2.518, 2.518, -3.561], [2.518, 5.036, -3.561], [5.036, 0.0, -3.561], [5.036, 2.518, -3.561], [5.036, 5.036, -3.561], [0.0, 1.259, -2.67], [0.0, 3.777, -2.67], [0.0, 6.294, -2.67], [2.518, 1.259, -2.67], [2.518, 3.777, -2.67], [2.518, 6.294, -2.67], [5.036, 1.259, -2.67], [5.036, 3.777, -2.67], [5.036, 6.294, -2.67], [1.259, 6.294, -1.78], [1.259, 1.259, -1.78], [1.259, 3.777, -1.78], [3.777, 6.294, -1.78], [3.777, 1.259, -1.78], [3.777, 3.777, -1.78], [6.294, 6.294, -1.78], [6.294, 1.259, -1.78], [6.294, 3.777, -1.78], [1.259, 7.553, -0.89], [1.259, 2.518, -0.89], [1.259, 5.036, -0.89], [3.777, 7.553, -0.89], [3.777, 2.518, -0.89], [3.777, 5.036, -0.89], [6.294, 7.553, -0.89], [6.294, 2.518, -0.89], [6.294, 5.036, -0.89], [2.518, 5.036, 0.0], [2.518, 0.0, 0.0], [2.518, 2.518, 0.0], [5.036, 5.036, 0.0], [5.036, 0.0, 0.0], [5.036, 2.518, 0.0], [7.553, 5.036, 0.0], [7.553, 0.0, 0.0], [7.553, 2.518, 0.0], [2.518, 6.294, 0.89], [2.518, 1.259, 0.89], [2.518, 3.777, 0.89], [5.036, 6.294, 0.89], [5.036, 1.259, 0.89], [5.036, 3.777, 0.89], [7.553, 6.294, 0.89], [7.553, 1.259, 0.89], [7.553, 3.777, 0.89], [3.777, 3.777, 1.78], [3.777, 6.294, 1.78], [3.777, 1.259, 1.78], [6.294, 3.777, 1.78], [6.294, 6.294, 1.78], [6.294, 1.259, 1.78], [1.259, 3.777, 1.78], [1.259, 6.294, 1.78], [1.259, 1.259, 1.78], [3.777, 5.036, 2.67], [3.777, 7.553, 2.67], [3.777, 2.518, 2.67], [6.294, 5.036, 2.67], [6.294, 7.553, 2.67], [6.294, 2.518, 2.67], [1.259, 5.036, 2.67], [1.259, 7.553, 2.67], [1.259, 2.518, 2.67], [5.036, 2.518, 3.561], [5.036, 5.036, 3.561], [5.036, 0.0, 3.561], [7.553, 2.518, 3.561], [7.553, 5.036, 3.561], [7.553, 0.0, 3.561], [2.518, 2.518, 3.561], [2.518, 5.036, 3.561], [2.518, 0.0, 3.561], [2.517, 3.777, 4.398], [5.038, 3.776, 4.404], [7.55, 3.778, 4.407], [-0.0, 6.281, 4.469], [2.521, 6.284, 4.474], [2.522, 1.263, 4.475], [0.001, 1.273, 4.479], [5.034, 6.291, 4.485], [5.029, 1.266, 4.494], [3.778, 3.774, 5.236], [1.256, 3.783, 5.247], [6.292, 3.767, 5.267], [1.261, 1.279, 5.359], [1.26, 6.275, 5.356], [6.3, 6.286, 5.382], [3.772, 6.279, 5.403], [3.768, 1.27, 5.411], [6.3, 1.289, 5.404], [3.772, 2.6, 6.208], [3.777, 4.949, 6.203], [1.256, 2.613, 6.209], [1.261, 4.956, 6.219], [6.296, 4.947, 6.235], [6.296, 2.605, 6.264], [1.262, 7.544, 6.25], [6.307, 7.56, 6.315], [3.765, 7.545, 6.363], [2.535, 2.968, 7.046], [2.546, 4.623, 7.036], [4.997, 2.884, 7.072], [4.995, 4.604, 7.057], [7.558, 2.953, 7.087], [0.017, 4.617, 7.099], [5.055, 7.544, 7.18], [0.044, 7.572, 7.188], [2.464, 0.02, 7.182], [1.192, 1.572, 8.345], [1.405, 6.173, 8.385], [6.14, 6.056, 8.354], [3.781, 3.832, 8.843], [5.16, 1.217, 8.927], [6.329, 3.479, 10.016], [4.033, 6.364, 10.103], [1.482, 4.329, 10.337], [7.396, 0.187, 10.331], [2.934, 1.594, 10.444], [3.844, 3.957, 11.814], [6.726, 5.469, 11.886], [2.04, 6.88, 11.934], [5.206, 0.88, 11.909], [0.573, 2.334, 11.992], [2.916, 1.66, 13.446], [5.94, 3.169, 13.483], [4.424, 6.172, 13.449], [1.424, 4.62, 13.464], [7.399, 0.114, 13.52], [5.173, 0.889, 14.964], [0.658, 2.394, 15.01], [6.696, 5.409, 14.981], [3.676, 3.905, 14.967], [2.154, 6.928, 14.958], [2.919, 1.652, 16.462], [5.955, 3.118, 16.498], [4.371, 6.144, 16.437], [1.409, 4.656, 16.491], [7.448, 0.132, 16.512]]}}], "notes_on_the_results": {"notes": ["the search could add or remove atoms at the chemical potentials given, as if from a reservoir, and the interface energy includes what that gained; had the two crystals been their only source, with pure elements left over, the same cells would give 3.84 J/m², or less if those elements reacted in turn"]}, "run_times": ["structure search with the learned potential PET-MAD, 2 runs (100 to 225 atoms): 641 to 1,603 s each on 16 vCPUs (AMD EPYC).", "r²SCAN relaxation in our DFT code, 2 runs (100 to 225 atoms): 204 to 468 s each on 16 vCPUs (AMD EPYC).", "r²SCAN single point in our DFT code (100 atoms): 163 s on 16 vCPUs (AMD EPYC).", "r²SCAN single point in our DFT code (225 atoms): 177 s on 16 vCPUs (AMD EPYC)."]}